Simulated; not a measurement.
{"material": "amorphous Al₀.₅Hf₀.₅O₁.₅N₀.₁₇ on GaN", "family": "amorphous insulators on GaN and silicon carbide", "design": {"channel": "GaN", "host": "Al", "guest": "Hf", "share": 0.5, "nitrogen": 0.1}, "what": "one cell of amorphous Al₀.₅Hf₀.₅O₁.₅N₀.₁₇", "formula": "Al21Hf21N7O63", "method": "Quenched from the melt with the learned potential PET-MAD, which also gave the vibrations, and relaxed with its cell in r²SCAN (our DFT code). The gap with vibrations is from one snapshot, so its difference from the gap at rest is noisy. A gap is at Γ. It passes over one filled level for every 20 anions, and up to as many empty ones that are spread over fewer than ten atoms. The optical permittivity is from r²SCAN in VASP.", "check_against_measurements": {"summary": "Barriers for holes were compared with 18 photoemission values from three groups, mostly of simple oxides on GaN. A change of insulator within one group's values was 0.63 eV off, against 1.03 eV for predicting no change, but among the metal oxides alone it was hardly better than predicting no change. Barriers for electrons failed the same check (1.6 eV off, no better than no change), and oxynitrides, the interface's own dipole and the other properties are unchecked.", "properties": {"barrier for holes": {"bar": "missed, with an error in a change of 0.63 eV, where 0.5 was allowed and predicting no change gives 1.03", "least_change_taken_as_resolved": "0.65 eV"}}, "failed": {"barrier for electrons": "an error in a change of 1.63 eV, against a bar of 0.50 and 1.60 for predicting no change"}}, "known_limit": "Against 12 measured cases on GaN and SiC, ten of this method's conduction edges were within about 0.8 eV, as often high as low. MgO's was about 3 eV too low, and that of an oxide of Al and Ti 1.5 eV too high. So a change in the barrier for electrons between insulators was no better than predicting none.", "caveats": ["By our own rule, a cell is partly crystallised if its cations' strongest Bragg peak is over half a perfect crystal's. Glassy ones have 0.15 to 0.4 of it, and some lie between.", "The hybrid's gaps of these glasses can miss those of real films by about 2 eV either way. Silica's is 9.9 eV against a measured 8.9 (Afanas'ev and Stesmans, 2000), and MgO's barriers on GaN are 2.3 eV for holes and 0.1 for electrons, against a measured 1.2 and 2.8 (Supardan and colleagues, 2019)."], "quench_ps": 13.8, "partly_crystallised": false, "density_g_cm3": 6.661, "optical_permittivity_zz": 3.705, "gap_ev": {"r2scan": 4.168, "hse06": 5.129, "dielectric_dependent_pbe0": 6.046, "dielectric_dependent_pbe0_with_vibrations": 5.569}, "cations": {"Al": {"anions_around": 4.619, "median_bond_angstrom": 1.841}, "Hf": {"anions_around": 6.571, "median_bond_angstrom": 2.137}}, "largest_force_left_ev_angstrom": 0.027, "structure_from_learned_potential": {"lattice_angstrom": [[11.074, 0.0, 0.0], [0.0, 11.074, 0.0], [0.0, 0.0, 11.074]], "sites_fractional": [["N", 0.7477, 0.2708, 0.4928], ["O", 0.5832, 0.8363, 0.9628], ["Hf", 0.502, 0.4803, 0.8111], ["Hf", 0.4535, 0.1874, 0.7811], ["Al", 0.7423, 0.1379, 0.1006], ["O", 0.4948, 0.3199, 0.1755], ["O", 0.3893, 0.0831, 0.1598], ["Al", 0.2307, 0.12, 0.1296], ["Al", 0.4718, 0.8651, 0.3672], ["O", 0.4892, 0.7916, 0.7393], ["Al", 0.946, 0.0992, 0.7745], ["O", 0.2745, 0.2263, 0.8682], ["O", 0.1012, 0.7594, 0.9058], ["Al", 0.7306, 0.2825, 0.8644], ["Al", 0.0955, 0.0383, 0.3704], ["Al", 0.4841, 0.1732, 0.2624], ["Hf", 0.8848, 0.6175, 0.5939], ["O", 0.0702, 0.6009, 0.6841], ["Al", 0.5673, 0.3612, 0.0423], ["O", 0.5065, 0.2408, 0.5835], ["O", 0.3945, 0.8934, 0.5177], ["O", 0.5243, 0.5354, 0.6182], ["Hf", 0.4728, 0.9573, 0.047], ["Hf", 0.749, 0.9251, 0.9277], ["O", 0.8573, 0.5889, 0.7846], ["O", 0.9798, 0.1339, 0.416], ["O", 0.5629, 0.8814, 0.2273], ["Al", 0.711, 0.3941, 0.3889], ["O", 0.3882, 0.6072, 0.887], ["O", 0.8145, 0.9845, 0.1535], ["O", 0.095, 0.8778, 0.3824], ["O", 0.0397, 0.3574, 0.1518], ["O", 0.6181, 0.6481, 0.8286], ["O", 0.5812, 0.5068, 0.9917], ["Hf", 0.9273, 0.2641, 0.5346], ["Hf", 0.1603, 0.579, 0.5274], ["Hf", 0.9852, 0.0326, 0.0744], ["O", 0.3274, 0.5537, 0.4384], ["O", 0.9842, 0.3597, 0.3801], ["O", 0.275, 0.8924, 0.757], ["O", 0.3853, 0.5598, 0.1965], ["Al", 0.9164, 0.5061, 0.3351], ["O", 0.6895, 0.9965, 0.4802], ["O", 0.3289, 0.795, 0.3243], ["N", 0.096, 0.0979, 0.2212], ["O", 0.1086, 0.1606, 0.9949], ["Hf", 0.9797, 0.4428, 0.7851], ["Hf", 0.9775, 0.7678, 0.3052], ["O", 0.1784, 0.6618, 0.0937], ["O", 0.3644, 0.787, 0.0202], ["Hf", 0.423, 0.4068, 0.5237], ["O", 0.8859, 0.1982, 0.1516], ["O", 0.2035, 0.7539, 0.5642], ["O", 0.1556, 0.4171, 0.8224], ["O", 0.3026, 0.4498, 0.0268], ["Al", 0.4106, 0.9063, 0.6765], ["Al", 0.3952, 0.6447, 0.3295], ["N", 0.865, 0.0731, 0.9255], ["Al", 0.7299, 0.5545, 0.8906], ["O", 0.2217, 0.398, 0.5553], ["N", 0.717, 0.7198, 0.5768], ["Hf", 0.2008, 0.2928, 0.7024], ["O", 0.5651, 0.4582, 0.4086], ["O", 0.8808, 0.3317, 0.895], ["O", 0.0316, 0.84, 0.1313], ["O", 0.8532, 0.7916, 0.9703], ["O", 0.2557, 0.2779, 0.1532], ["O", 0.2116, 0.9713, 0.031], ["O", 0.8141, 0.5563, 0.0228], ["O", 0.9203, 0.4371, 0.6089], ["Al", 0.3565, 0.3989, 0.1693], ["Hf", 0.2161, 0.0475, 0.8558], ["Al", 0.6191, 0.6044, 0.4899], ["Hf", 0.1079, 0.8106, 0.7316], ["O", 0.9409, 0.615, 0.2067], ["O", 0.6834, 0.4226, 0.803], ["Al", 0.3218, 0.6096, 0.0431], ["Hf", 0.8766, 0.3938, 0.079], ["O", 0.022, 0.4907, 0.9765], ["Al", 0.6408, 0.7543, 0.7149], ["O", 0.4145, 0.0374, 0.891], ["Al", 0.4797, 0.7369, 0.8941], ["O", 0.2311, 0.0324, 0.4502], ["O", 0.5299, 0.7069, 0.3965], ["O", 0.9548, 0.7979, 0.6185], ["Al", 0.1891, 0.8111, 0.0389], ["Hf", 0.9747, 0.6685, 0.0263], ["O", 0.7782, 0.5374, 0.4433], ["Al", 0.0026, 0.2384, 0.2641], ["O", 0.4905, 0.0349, 0.3704], ["N", 0.0206, 0.2422, 0.7043], ["O", 0.4999, 0.3092, 0.9081], ["O", 0.7079, 0.2856, 0.0296], ["O", 0.8361, 0.8544, 0.3747], ["O", 0.6286, 0.0487, 0.0227], ["O", 0.3977, 0.2511, 0.3855], ["Hf", 0.8093, 0.8907, 0.5737], ["O", 0.5024, 0.0371, 0.6553], ["O", 0.7277, 0.887, 0.7475], ["O", 0.6491, 0.1428, 0.2404], ["Hf", 0.3901, 0.1052, 0.5048], ["Hf", 0.1566, 0.3476, 0.0002], ["Al", 0.2439, 0.8611, 0.4511], ["O", 0.8457, 0.0766, 0.6413], ["O", 0.3895, 0.3689, 0.7135], ["O", 0.6525, 0.1785, 0.7753], ["Hf", 0.6998, 0.9732, 0.2955], ["O", 0.2947, 0.1327, 0.6714], ["N", 0.0082, 0.6199, 0.4307], ["N", 0.0621, 0.9828, 0.7794], ["O", 0.7965, 0.4152, 0.2504], ["Hf", 0.6701, 0.143, 0.5945]]}, "structure_after_r2scan": {"lattice_angstrom": [[11.3, -0.018, 0.141], [-0.018, 10.913, -0.007], [0.141, -0.007, 10.96]], "sites_fractional": [["N", 0.7479, 0.2708, 0.4965], ["O", 0.5854, 0.834, 0.9666], ["Hf", 0.5111, 0.4767, 0.8074], ["Hf", 0.4514, 0.1886, 0.7836], ["Al", 0.7389, 0.1395, 0.0996], ["O", 0.4901, 0.3158, 0.1705], ["O", 0.3908, 0.0754, 0.1709], ["Al", 0.2373, 0.1082, 0.1421], ["Al", 0.4757, 0.8642, 0.3699], ["O", 0.4895, 0.7918, 0.7441], ["Al", 0.9454, 0.1027, 0.7752], ["O", 0.2699, 0.2278, 0.871], ["O", 0.108, 0.7553, 0.9076], ["Al", 0.7449, 0.2602, 0.8695], ["Al", 0.0971, 0.0359, 0.3682], ["Al", 0.4881, 0.173, 0.2644], ["Hf", 0.8833, 0.6195, 0.5951], ["O", 0.069, 0.604, 0.6848], ["Al", 0.5704, 0.3616, 0.0402], ["O", 0.5063, 0.2396, 0.5809], ["O", 0.3898, 0.8936, 0.5204], ["O", 0.5318, 0.5339, 0.6176], ["Hf", 0.4699, 0.958, 0.0443], ["Hf", 0.7433, 0.9287, 0.929], ["O", 0.8565, 0.5879, 0.783], ["O", 0.9824, 0.1295, 0.418], ["O", 0.5687, 0.8779, 0.23], ["Al", 0.7123, 0.3928, 0.3897], ["O", 0.3979, 0.5986, 0.8935], ["O", 0.8046, 0.9826, 0.1406], ["O", 0.1029, 0.8734, 0.3772], ["O", 0.0367, 0.3552, 0.1497], ["O", 0.6236, 0.6465, 0.8246], ["O", 0.59, 0.5093, 0.9926], ["Hf", 0.924, 0.2612, 0.5368], ["Hf", 0.158, 0.5771, 0.5252], ["Hf", 0.9787, 0.038, 0.0671], ["O", 0.33, 0.5563, 0.4417], ["O", 0.9801, 0.3565, 0.3788], ["O", 0.2679, 0.8915, 0.756], ["O", 0.3884, 0.5552, 0.1956], ["Al", 0.9169, 0.5055, 0.3365], ["O", 0.6897, 0.9953, 0.4815], ["O", 0.3373, 0.7951, 0.3221], ["N", 0.0907, 0.0938, 0.2149], ["O", 0.0885, 0.1593, 0.9774], ["Hf", 0.9814, 0.4427, 0.7839], ["Hf", 0.9817, 0.7685, 0.3035], ["O", 0.1824, 0.6678, 0.106], ["O", 0.3669, 0.7863, 0.0185], ["Hf", 0.4257, 0.4082, 0.5221], ["O", 0.8841, 0.1937, 0.1525], ["O", 0.2004, 0.7543, 0.5613], ["O", 0.1538, 0.4191, 0.821], ["O", 0.2892, 0.4524, 0.032], ["Al", 0.4067, 0.9036, 0.6816], ["Al", 0.4017, 0.6426, 0.3289], ["N", 0.8408, 0.0961, 0.9169], ["Al", 0.7294, 0.5488, 0.8918], ["O", 0.2215, 0.3962, 0.5527], ["N", 0.7197, 0.7237, 0.5742], ["Hf", 0.2007, 0.2937, 0.701], ["O", 0.5693, 0.4581, 0.4061], ["O", 0.8832, 0.3377, 0.8987], ["O", 0.03, 0.8442, 0.1273], ["O", 0.8632, 0.8075, 0.9613], ["O", 0.2541, 0.2678, 0.1464], ["O", 0.2202, 0.9747, 0.0337], ["O", 0.8156, 0.5643, 0.0212], ["O", 0.9254, 0.4379, 0.6065], ["Al", 0.353, 0.3924, 0.1645], ["Hf", 0.2107, 0.0487, 0.8559], ["Al", 0.6236, 0.6053, 0.4894], ["Hf", 0.1053, 0.8074, 0.731], ["O", 0.9401, 0.615, 0.2054], ["O", 0.6886, 0.4095, 0.8089], ["Al", 0.3209, 0.6112, 0.0483], ["Hf", 0.8771, 0.3996, 0.0792], ["O", 0.0222, 0.4964, 0.9771], ["Al", 0.6401, 0.7595, 0.7135], ["O", 0.4106, 0.0358, 0.8897], ["Al", 0.4864, 0.7306, 0.8989], ["O", 0.2338, 0.0344, 0.4407], ["O", 0.5311, 0.7062, 0.4001], ["O", 0.9537, 0.8018, 0.6195], ["Al", 0.1887, 0.8128, 0.041], ["Hf", 0.9723, 0.6742, 0.0234], ["O", 0.78, 0.5368, 0.446], ["Al", 0.9993, 0.2355, 0.2629], ["O", 0.4963, 0.0348, 0.3745], ["N", 0.0226, 0.2441, 0.7041], ["O", 0.4917, 0.3124, 0.9125], ["O", 0.7088, 0.2884, 0.0339], ["O", 0.8442, 0.8613, 0.3715], ["O", 0.6201, 0.0544, 0.0242], ["O", 0.3989, 0.2529, 0.3861], ["Hf", 0.8126, 0.8956, 0.5712], ["O", 0.4973, 0.0355, 0.6555], ["O", 0.7241, 0.8936, 0.7469], ["O", 0.6499, 0.1459, 0.2431], ["Hf", 0.3891, 0.1035, 0.5068], ["Hf", 0.1527, 0.3449, 0.9983], ["Al", 0.2472, 0.8608, 0.4467], ["O", 0.8464, 0.0831, 0.6409], ["O", 0.3894, 0.3712, 0.7121], ["O", 0.6426, 0.1769, 0.7786], ["Hf", 0.6995, 0.9725, 0.2951], ["O", 0.2917, 0.1302, 0.6731], ["N", 0.0098, 0.619, 0.4293], ["N", 0.0548, 0.9806, 0.7905], ["O", 0.7988, 0.4161, 0.2516], ["Hf", 0.6654, 0.1427, 0.5971]]}, "run_times": ["r²SCAN and HSE06 on the channel's crystal in our DFT code (4 atoms): 11 s on 16 vCPUs (Intel Xeon).", "melt, quench and vibrations of the glass with PET-MAD, 6 runs (112 atoms): 1,191 to 1,265 s each on 4 vCPUs (Intel Xeon).", "r²SCAN relaxation of the glass in our DFT code, 6 runs (112 atoms): 150 to 450 s each on 16 vCPUs (AMD EPYC).", "levels of the glass in our DFT code, once with HSE06 and twice with dielectric-dependent PBE0, 6 runs (112 atoms): 351 to 1,227 s each on 16 vCPUs (AMD EPYC, Intel Xeon).", "melt and quench of the insulator on the channel with PET-MAD, 10 runs (294 atoms): 989 to 1,937 s each on 16 vCPUs (AMD EPYC, Intel Xeon).", "r²SCAN relaxation of the stack in our DFT code, 10 runs (384 atoms): 434 to 1,218 s each on 16 vCPUs (AMD EPYC, Intel Xeon)."]}